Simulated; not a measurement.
{"formula": "SbAsSe3", "space_group": "P2_1/m", "property": "effective masses", "method": {"name": "r²SCAN+rVV10 without spin–orbit coupling or phonons, as the bare bands' conductivity masses, averaged over each edge's carriers at 300 K", "program": "The DFT code and BoltzTraP2 26.3.1", "known_error": "In our tests against HSE06 with spin–orbit coupling, r²SCAN's mean masses were 8% off for the electrons of 12 semiconductors and 13% off for the holes of nine, which were mostly too light."}, "notes": ["The layers lie in the bc plane.", "A carrier's mass is the harmonic mean over directions.", "The distance to the next band is the least at one k-point, among the states within 0.1 eV of the edge.", "Spin–orbit coupling on its heavy atoms can change the masses markedly.", "Coordinates of k are in the reciprocal axes of the conventional cell."], "caution": "The crystal's structure or ground state is in some doubt; see the notes after the results.", "structure": {"cell": {"a": 6.014, "b": 3.999, "c": 10.818, "beta": 87.35}, "sites": [["Sb", "2e", 0.2708, 0.25, 0.4328], ["As", "2e", 1.0042, 0.25, 0.8567], ["Se", "2e", 0.625, 0.25, 0.7427], ["Se", "2e", 0.764, 0.25, 1.0446], ["Se", "2e", 0.8611, 0.25, 0.3755]], "relaxed_in": "r²SCAN+rVV10", "starting_structure": "a calculated one from the Alexandria database"}, "values": {"electron_mass_mₑ": 0.31, "electron_masses_by_direction_mₑ": {"at 18° from a": 0.17, "along b": 0.43, "at 18° from the normal to the ab plane": 0.62}, "electron_mass_within_layers_mₑ": 0.45, "electron_density_of_states_mass_mₑ": 0.35, "effective_density_of_conduction_states_at_300_K_per_cm3": 5.1e+18, "conduction_bottom_at": "zone-boundary point k = (0.5, 0, 0)", "distance_to_the_next_conduction_band_eV": 0.37, "hole_mass_mₑ": 0.61, "hole_masses_by_direction_mₑ": {"at 15° from c": 0.27, "along b": 1.5, "at 15° from the normal to the bc plane": 1.8}, "hole_mass_within_layers_mₑ": 0.48, "hole_density_of_states_mass_mₑ": 2.3, "effective_density_of_valence_states_at_300_K_per_cm3": 8.9e+19, "valence_top_at": "near k = (0.34, 0.1, −0.41)", "distance_to_the_next_valence_band_eV": 0.2}, "ground_state": {"method": "r²SCAN+rVV10", "program": "dft", "energy_above_hull_meV_per_atom": 102, "magnetic_order": "none"}, "notes_on_the_results": {"notes": ["The remaining notes are on the crystal's structure and ground state.", "The crystal's relaxation moved far from the starting structure.", "Another structure of this formula, one from Alexandria in space group Pnma, lies 88 meV per atom below the crystal.", "In r²SCAN+rVV10, a gap as narrow as this crystal's is often half the real one, or less."]}, "run_times": {"this_property": ["r²SCAN+rVV10 single point with band energies, 6 runs (10 atoms, 100 k-points): from 8 s (bands at 64 k-points) to 17 s (bands at 320 k-points) on 16 vCPUs (AMD EPYC), summing to 85 s.", "r²SCAN+rVV10 single point with band energies (10 atoms, 100 k-points, bands at 1 k-point): 14 s on 4 vCPUs (AMD EPYC).", "BoltzTraP2, band interpolation and Boltzmann transport (10 atoms, 4 bands, 690 irreducible k-points): 36 s on 4 vCPUs (AMD EPYC).", "Together these used 26 vCPU-minutes."]}}